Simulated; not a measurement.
{"material": "amorphous Si₂N₂O", "defect": "N in place of O", "method": "These results are calculated by density functional theory, in the hybrid HSE06 unless a key names another functional. The film is modelled by 6 periodic cells, with no surface, which were chosen from 32 for a low energy, a wide gap and few dangling bonds. First the learned potential PET-MAD-S 1.6 quenched 1 from the melt at about 60 K/ps, with springs to keep hot anions from pairing; learned NEP potentials quenched 5 from the melt at about 4 K/ps and a chosen density, with springs against gas molecules, and the learned PET-MAD-S 1.6 annealed those. r²SCAN then aged each by keeping whichever of over 100 local disturbances lowered it, and r²SCAN+rVV10 relaxed it to zero stress. Plain r²SCAN then relaxed its atoms once more. Each site is a random O atom of a cell. The film only relaxes about the defect, and isn't melted or annealed with it, so an impurity that was there during growth may be bonded otherwise. Our plane-wave PAW DFT code relaxed each charge at fixed volume and spin, first in r²SCAN (500 eV) from distorted starts and from the neighbouring charges' structures, and then in HSE06 (450 eV) from the best of those, at the k-point (¼, ¼, ¼), with Γ too for the band edges. Spin–orbit coupling and zero-point motion are left out. Charged cells have Kumagai and Oba's correction, and vertical levels that of Gake et al., both in our own code, with the film's dielectric constants from perturbation theory in r²SCAN, at Γ in one to three of its cells.", "known_error": "In our tests, mostly on vacancies, H and main-group guests in oxides and nitrides, a site's thermodynamic level in HSE06 moved by 0.05 eV in VASP at the same structures (root mean square), by 0.2 in a cell four times as large, and by 0.2 with 60% more starts, which moved a mean of six sites by 0.1. Most hardly moved, and a few by 1 eV or more. Those starts moved HSE06's vertical levels by 0.4 eV, and formation energies in both HSE06 and r²SCAN by 0.2, apart from two sites in Si₃N₄. Where we compared them, HSE06's gaps of such cells lay from about 1.5 eV under measured ones (SiO₂ and AlN) to about 1 over (Nb₂O₅), so whether a level near an edge is in a real film's gap isn't settled.", "check_against_measurements": "We found no measured level of an identified defect in an amorphous nitride. In HSE06, eleven vertical levels in amorphous oxides were 0.9 eV from measured absorption, photoemission and detrapping energies (root mean square), which misses our bar of 0.6, though an absorption also has the attraction that these leave out. The error in a change was 1.2 eV, against 2.1 for predicting none. HSE06's thermodynamic levels in two silicate glasses failed against redox potentials in melts: under 80% of pairs were in order, and changes were worse than predicting none. A melt compensates each charge and these cells don't, and the errors follow the defect's charge, by about 1 eV for each unit.", "definitions": "A level is the Fermi level at which two relaxed charges are equal in energy, whatever barrier lies between them. A vertical level keeps the atoms of its first charge, and has no attraction between electron and hole. Each method's edges are its own highest filled and lowest empty levels of the same cell with nothing added. They can be tail states, and they and the film's own traps can lie on the miscoordinated atoms that a fast quench leaves. U is the level at which a charge gains an electron less that at which it loses one. It is given only at sites where every carrier is on or beside the defect, so its mean needn't be the difference of the mean levels. A carrier counts as spread if under about half of it lies in a sphere of 15 atoms' volume. So small a cell can't hold a shallow, hydrogen-like state. A state with no unpaired electron is spin-restricted. Each method has its own state of each charge, which is the lowest that it found, except that one with a spread carrier has to be 0.7 eV lower to count, and one with a carrier trapped elsewhere 0.5 eV. Charges that weren't tried can be lower, as the film itself can trap further carriers. A bond is any contact within 0.45 Å of the covalent radii's sum that no third atom bridges at over 80°. Formation energies have the Fermi level at the method's own valence edge, and exchange atoms with N₂ molecules and O₂ molecules. They leave out what the glass itself gained, where undoing the defect shows a gain. An atom's spin or share is that in its Voronoi cell.", "charges_tried": ["+1", "0", "−1"], "site": "5 of 6", "place_angstrom": [6.75, 6.8, 8.35], "bonds_of_the_O_that_was_there_in_r2scan": "Si at 1.62, Si at 1.62 Å", "the_host_cells_atoms_by_number_of_bonds_in_r2scan": {"N": {"2": 1, "3": 41, "4": 2}, "O": {"2": 22}, "Si": {"4": 43, "5": 1}}, "structure_before_relaxing_made_from_the_r2scan_host": {"lattice_angstrom": [[11.337, 0.254, -0.166], [0.25, 10.984, -0.148], [-0.163, -0.148, 10.613]], "positions_angstrom": {"N1": [8.77, 9.13, 2.86], "N2": [8.17, 6.69, 4.06], "N3": [2.21, 6.44, 2.21], "N4": [10.74, 3.15, 1.56], "N5": [10.92, 9.67, 0.27], "N6": [0.51, 2.91, 10.1], "N7": [9.17, 7.46, 9.51], "N8": [11.46, 5.09, 3.51], "N9": [9.17, 4.62, 10.14], "N10": [5.64, 9.97, 2.73], "N11": [2.77, 4.83, 10.33], "N12": [8.68, 7.69, 6.68], "N13": [3.48, 1.18, 2.65], "N14": [6.34, 8.63, 5.38], "N15": [10.79, 10.63, 2.88], "N16": [7.32, 0.22, 6.13], "N17": [9.13, 4.55, 5.44], "N18": [8.39, 0.29, 0.86], "N19": [7.36, 4.24, 8.06], "N20": [2.13, 9.41, 2.17], "N21": [6.39, 2.25, 1.66], "N22": [6.63, 4.73, 0.22], "N23": [3.69, 10.61, 0.24], "N24": [2.83, 3.4, 8.26], "N25": [6.66, 5.74, 5.85], "N26": [4.66, 9.15, 8.93], "N27": [-0.02, 8.02, 7.86], "N28": [7.24, 9.33, 8.19], "N29": [7.6, 2.59, 5.81], "N30": [10.2, 1.32, 5.37], "N31": [10.31, 1.21, 9.96], "N32": [4.44, 4.2, 2.03], "N33": [9.78, 2.94, 7.61], "N34": [3.45, 2.3, 0.21], "N35": [5.73, 0.41, 10.11], "N36": [-0.3, 5.66, 1.09], "N37": [4.19, 8.08, 0.94], "N38": [4.15, 10.43, 4.59], "N39": [1.0, 0.55, 1.45], "N40": [5.65, 1.64, 4.31], "N41": [7.08, 4.03, 3.27], "N42": [8.21, 1.09, 3.54], "N43": [3.41, 0.74, 8.56], "N44": [2.04, 3.66, 2.07], "O45": [8.64, 6.83, 1.38], "O46": [0.62, 1.98, 3.82], "O47": [2.84, 9.79, 6.75], "O48": [4.02, 7.91, 3.65], "O49": [6.67, 9.06, 0.22], "O50": [5.06, 2.29, 6.97], "O51": [0.52, 1.46, 7.72], "O52": [2.27, 8.54, 9.3], "O53": [2.73, 1.44, 6.12], "O54": [5.36, 10.58, 6.89], "O55": [0.43, 7.13, 10.02], "O56": [11.25, 7.84, 2.88], "O57": [0.29, 3.57, 5.98], "O58": [11.05, 6.5, 5.73], "O59": [10.46, 8.98, 5.14], "O60": [1.41, 10.69, 4.75], "O61": [4.72, 5.31, 7.98], "O62": [9.66, 9.9, 8.8], "O63": [2.25, 6.2, 8.05], "O64": [7.69, 2.3, 9.94], "O65": [6.42, 7.59, 2.35], "Si66": [3.5, 2.73, 1.89], "Si67": [10.39, 7.86, 6.36], "Si68": [8.01, 7.57, 2.63], "Si69": [0.58, 3.35, 2.93], "Si70": [7.11, 1.43, 0.35], "Si71": [10.76, 5.04, 5.11], "Si72": [2.3, 3.22, 9.9], "Si73": [8.93, 10.81, 2.35], "Si74": [6.29, 5.47, 7.53], "Si75": [9.74, 10.73, 10.17], "Si76": [7.59, 3.95, 9.79], "Si77": [2.58, -0.01, 1.77], "Si78": [4.69, 0.44, 3.59], "Si79": [3.08, 7.94, 2.29], "Si80": [6.16, 4.05, 1.64], "Si81": [10.33, 8.99, 3.55], "Si82": [6.17, 1.63, 5.98], "Si83": [8.44, 3.68, 6.85], "Si84": [0.15, 1.75, 0.7], "Si85": [1.32, 7.36, 8.69], "Si86": [10.75, 4.36, 0.34], "Si87": [8.49, 1.17, 5.27], "Si88": [0.49, 6.15, 2.53], "Si89": [9.52, 6.41, 0.11], "Si90": [6.78, 9.85, 6.6], "Si91": [10.94, 2.48, 6.42], "Si92": [6.19, 9.74, 9.46], "Si93": [2.82, 10.85, 5.51], "Si94": [10.83, 2.22, 8.73], "Si95": [7.42, 7.27, 5.51], "Si96": [6.92, 2.29, 3.3], "Si97": [4.01, 0.77, 10.15], "Si98": [7.69, 5.04, 4.53], "Si99": [-0.05, 0.58, 4.32], "Si100": [3.54, 8.89, 10.19], "Si101": [3.5, 2.04, 7.45], "Si102": [8.02, 7.8, 8.29], "Si103": [5.09, 9.05, 4.19], "Si104": [0.59, 9.96, 1.65], "Si105": [10.56, 8.5, 9.36], "Si106": [3.0, 5.06, 1.48], "Si107": [4.04, 10.19, 7.76], "Si108": [3.27, 5.05, 8.63], "Si109": [5.71, 8.76, 1.49], "N110": [6.75, 6.8, 8.35]}}, "gap_in_hse06_ev": 4.71, "gap_in_r2scan_ev": 3.81, "levels": [{"charges": "+1/0", "above_valence_edge_in_hse06_ev": -0.06, "below_conduction_edge_in_hse06_ev": 4.77, "above_valence_edge_in_r2scan_ev": -0.18, "notes_on_hse06": ["Here it lies below the valence edge, so charge +1 is at best metastable."]}, {"charges": "0/−1", "above_valence_edge_in_hse06_ev": 1.65, "below_conduction_edge_in_hse06_ev": 3.07, "above_valence_edge_in_r2scan_ev": 1.13}], "vertical_levels": [{"from_charge": "+1", "to_charge": "0", "above_valence_edge_in_hse06_ev": 4.3, "below_conduction_edge_in_hse06_ev": 0.41}, {"from_charge": "0", "to_charge": "−1", "above_valence_edge_in_hse06_ev": 2.75, "below_conduction_edge_in_hse06_ev": 1.97}, {"from_charge": "−1", "to_charge": "0", "above_valence_edge_in_hse06_ev": 0.62, "below_conduction_edge_in_hse06_ev": 4.1}], "u_by_charge_in_hse06_ev": {"0": 1.71}, "states_in_hse06": [{"charge": "+1", "unpaired_electrons": 0, "carriers": "on or beside the defect", "formation_energy_in_hse06_ev": 5.28, "formation_energy_in_r2scan_ev": 5.28, "correction_included_in_hse06_ev": 0.26, "bonds_of_the_added_N": "N at 1.62, Si at 1.68, Si at 1.75 Å", "new_bonds_between_anions": ["N19–N110 at 1.62 Å"], "other_minima": [{"uncorrected_energy_over_this_in_hse06_ev": -0.46, "unpaired_electrons": 2, "carriers": "some trapped elsewhere in the film"}], "unpaired_electrons_tried_in_either_method": [0, 2], "starts": {"HSE06": 3, "r²SCAN": 12}, "largest_force_ev_per_angstrom": 0.026, "relaxed_positions_of_atoms_that_moved_over_0.15_angstrom": {"N19": [7.41, 4.58, 8.1], "N25": [6.6, 5.72, 5.7], "N28": [7.16, 9.03, 8.14], "O61": [4.55, 5.33, 7.8], "Si74": [6.05, 5.43, 7.28], "Si102": [8.11, 7.58, 8.24], "N110": [7.1, 6.15, 8.37]}}, {"charge": "0", "unpaired_electrons": 1, "carriers": "on or beside the defect", "lowest_of_the_charges_tried_at_fermi_levels": "below 1.65 eV", "formation_energy_in_hse06_ev": 5.22, "formation_energy_in_r2scan_ev": 5.1, "bonds_of_the_added_N": "Si at 1.69, Si at 1.70 Å", "atoms_with_most_spin": [{"atom": "N110", "spin": 0.78}, {"atom": "N19", "spin": 0.1, "from_the_added_atom_angstrom": 2.6, "bonds": "Si at 1.72, Si at 1.73, Si at 1.79 Å"}], "unpaired_electrons_tried_in_either_method": [1], "starts": {"HSE06": 2, "r²SCAN": 11}, "largest_force_ev_per_angstrom": 0.014}, {"charge": "−1", "unpaired_electrons": 0, "lowest_of_the_charges_tried_at_fermi_levels": "above 1.65 eV", "formation_energy_in_hse06_ev": 6.86, "formation_energy_in_r2scan_ev": 6.22, "correction_included_in_hse06_ev": 0.27, "bonds_of_the_added_N": "Si at 1.61, Si at 1.62 Å", "unpaired_electrons_tried_in_either_method": [0], "starts": {"HSE06": 2, "r²SCAN": 6}, "largest_force_ev_per_angstrom": 0.013, "relaxed_positions_of_atoms_that_moved_over_0.15_angstrom": {"O61": [4.67, 5.18, 7.9]}}]}